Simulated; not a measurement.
{"formula": "La5MgIr3O16", "space_group": "P-1", "property": "altermagnetism and spin splitting", "method": {"name": "r²SCAN", "program": "dft", "known_error": "Its classing of a given order agreed with a second analysis for all 137 antiferromagnets in our tests, so it is as sure as the calculated order and structure."}, "notes": ["The values leave out spin–orbit coupling.", "The remaining notes are on the crystal's structure and ground state.", "r²SCAN can choose the wrong magnetic order, or give one to a crystal that really has none."], "caution": "The crystal's structure or ground state is in some doubt; see the notes after the results.", "structure": {"cell": {"a": 5.665, "b": 5.68, "c": 9.987, "alpha": 93.99, "beta": 93.48, "gamma": 91.37}, "sites": [["La", "1a", 0, 0, 0], ["La", "2i", 0.0317, 0.5101, 0.7026], ["La", "2i", 0.4849, 0.9733, 0.2997], ["Mg", "1h", 0.5, 0.5, 0.5], ["Ir", "1b", 0, 0, 0.5], ["Ir", "2i", 0.4476, 0.4474, 0.1117], ["O", "2i", 0.071, 0.0726, 0.6866], ["O", "2i", 0.1961, 0.289, 0.4678], ["O", "2i", 0.2077, 0.6933, 0.1338], ["O", "2i", 0.2287, 0.2236, 0.178], ["O", "2i", 0.2915, 0.8017, 0.4986], ["O", "2i", 0.2988, 0.7842, 0.8652], ["O", "2i", 0.3187, 0.3112, 0.932], ["O", "2i", 0.4641, 0.461, 0.699]], "relaxed_in": "r²SCAN", "starting_structure": "a guess, made by putting other elements into another crystal's structure, and relaxing or resizing it with learned potentials"}, "values": {"is_altermagnet": false, "largest_spin_moment_within_a_sphere_μB": 0.77}, "ground_state": {"method": "r²SCAN", "program": "dft", "energy_above_hull_meV_per_atom": 0, "magnetic_order": "antiferromagnetic"}, "notes_on_the_results": {"notes": ["In the calculated order, spins are parallel out to 2.45 Å, and opposed in all of the Ir2–Ir2 pairs at 5.47 Å and in none of the Ir1–Ir2 pairs at 5.49 Å. An element's sites are numbered as they come in the structure. The real crystal's pattern can be another.", "It isn't an altermagnet, since a translation takes one spin's atoms to the other's, which makes the two spins' bands the same at every k-point. None of the orders that were searched is one.", "The remaining notes are on the crystal's structure and ground state.", "Without a U, the gap in r²SCAN of a compound with moments on an open d shell can be several times too narrow.", "The ground state leaves out spin–orbit coupling, which is strong on Ir, and can change or remove the moments, and with them the order and any gap.", "By the formula's charges, its Ir has four 5d electrons, and in an octahedron spin–orbit coupling usually leaves such an ion with no moment (J = 0). So the real crystal may well have no moments on Ir, and no order of them. In our tests K₂OsBr₆ and Ba₂YIrO₆ kept their moments even with the coupling, though both are really non-magnetic (Warzanowski et al., doi:10.1103/PhysRevB.108.125120, 2023; and Hammerath et al., arXiv:1707.06027, 2017).", "A further run with spin–orbit coupling ended with markedly other moments than the ground state's, which may or may not be the coupling's doing."]}}